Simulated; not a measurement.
{"formula": "P3N5", "space_group": "C2/c", "property": "band gap's change with temperature", "method": {"name": "the non-adiabatic theory of Allen, Heine and Cardona, with r²SCAN's electrons and harmonic phonons from displaced atoms in a supercell", "program": "VASP 6.6.1, with our DFT code for the Born charges and the electronic permittivity; UPET 0.3.1 for the learned potentials; phonopy 4.13.0 to test the phonons; and our own scripts for the force constants, the longest polar waves and Fröhlich's estimate", "known_error": "In our tests on tetrahedral group IV, III–V and II–VI semiconductors, 12 slopes near 300 K were typically 12% off measurement, mostly too gentle, and 15 zero-point shifts 40% off (most against the values in Miglio et al., arXiv:2011.12765), mostly too large in size, but other crystals may err far more: in LiH the method missed nearly all of the gap's measured fall from 0 to 300 K."}, "notes": ["Each shift, and each change of the cell, is from the static crystal, whose atoms are at rest. A band edge's shift is positive upward in energy. The edges' wave vectors are the ground state's, and a real or warm crystal may order its valleys otherwise. Excitons, spin–orbit coupling and the phonons' anharmonicity are left out.", "The phonons were calculated in one supercell, of 64 atoms and with one wave vector for its electrons, and interpolated to a mesh of 16×16×8, with a correction for longer polar waves.", "A broadening of the levels by 20 meV leaves the polar phonons' part of the slope unsure by about 20%, and usually too steep.", "Fröhlich's binding, αħω, is what the field of the polar phonons alone would give a carrier at its band edge, and is only for comparison. Its mass is the square of the mean of √m over directions and over the edge's bands, a polar phonon's energy from the edge.", "A band edge's k is in the reciprocal vectors of the cell that is given.", "The remaining notes are on the crystal's structure and ground state.", "A measured crystal that otherwise matches it is reported with a distortion to a lower symmetry, which the calculated one lacks.", "The gap in r²SCAN is typically 20 to 30% too narrow, by our tests."], "caution": "Some of these results are doubtful; see the notes after them.", "values": {"slope_at_300_K_meV_per_K": null, "zero_point_shift_meV": null, "shift_at_300_K_meV": null, "change_from_0_to_300_K_meV": null, "band_gap_at_300_K_in_r²SCAN_eV": null, "by_vibrations_at_a_fixed_lattice": {"slope_at_300_K_meV_per_K": -0.42, "zero_point_shift_meV": -499, "shift_at_300_K_meV": -558}, "valence_edge_at_a_fixed_lattice": {"at": "Γ", "slope_at_300_K_meV_per_K": 0.16, "zero_point_shift_meV": 222, "shift_at_300_K_meV": 243}, "conduction_edge_at_a_fixed_lattice": {"at": "the zone-boundary point k = (0.5, 0.5, 0)", "slope_at_300_K_meV_per_K": -0.26, "zero_point_shift_meV": -277, "shift_at_300_K_meV": -315}, "frohlich_coupling": {"hole": 1.8, "electron": 2.0}, "frohlich_binding_meV": {"hole": 181, "electron": 197}, "frohlich_mass_m_e": {"hole": 1.1, "electron": 1.3}, "mean_electronic_permittivity": 3.8, "mean_static_permittivity": 7.8, "mean_polar_phonon_meV": 103, "mean_phonon_meV": 80, "rms_displacement_along_one_axis_pm": {"N": {"0 K": 5.5, "300 K": 8.2}, "P": {"0 K": 3.7, "300 K": 5.6}}}, "measured": ["Measured on P3N5 (amorphous): static permittivity 4.4 (film, 298 K, plasma-deposited, independent of frequency)."], "structure": {"cell": {"a": 8.132, "b": 5.862, "c": 9.183, "beta": 115.73}, "sites": [["P", "4e", 0, 0.4825, 0.25], ["P", "8f", 0.134, 0.2041, 0.0551], ["N", "4a", 0, 0, 0], ["N", "8f", 0.1315, 0.3612, 0.1914], ["N", "8f", 0.1448, 0.3554, 0.9001]], "relaxed_in": "r²SCAN", "starting_structure": "a measured one from the Crystallography Open Database"}, "ground_state": {"method": "r²SCAN", "program": "our DFT code", "energy_above_hull_meV_per_atom": 0, "band_gap_eV": 4.15, "magnetic_order": "none"}, "notes_on_the_results": {"notes": ["Relaxed again for the vibrations, in the same cell, the atoms move by up to 0.02 Å.", "The thermal expansion is left out, since in the learned potential PET-OMAD, which relaxes the structure in place of DFT, some modes change so steeply with strain that the approximation fails by 300 K, as it does near a soft mode or in a very anharmonic crystal.", "Taken at face value it gives a mean linear coefficient of −3.0 × 10⁻⁶/K.", "Without the expansion there are no totals, and the values at a fixed lattice aren't those of a real crystal.", "Halving that mesh moves the shifts at 0 and 300 K by 9 and 5 meV, and the slope by 0.01 meV/K.", "In VASP's runs for the vibrations, the gap between the wave vectors of the ground state's edges is 4.16 eV before any shift.", "The remaining notes are on the crystal's structure and ground state.", "The crystal's relaxation began in space group Cc with 16 atoms in the primitive cell, and ended within 0.03 Å of the higher symmetry of space group C2/c."]}, "run_times": {"this_property": ["Our DFT code, r²SCAN single point (16 atoms, 50 k-points): 17 s on 4 vCPUs (Intel Xeon).", "Our DFT code, r²SCAN DFPT permittivity and Born charges with their ground state (16 atoms, 50 k-points, further k-points of its own for the field's response): 10 s on 16 vCPUs (AMD EPYC).", "The learned potential PET-OMAD, relaxation, and quasi-harmonic phonons in supercells (16-atom unit cell): 2.1 min on 16 vCPUs (AMD EPYC)."]}}